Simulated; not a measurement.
{"formula": "K2SnCl6", "space_group": "P4/mnc", "property": "spin–orbit splittings at the band edges", "method": {"name": "r²SCAN with spin–orbit coupling", "program": "dft", "known_error": "In our tests on 11 semiconductors with no atom heavier than tellurium, r²SCAN's split-off energies were typically 5% under the measured ones (in Carrier and Wei, arXiv:cond-mat/0403409), while its gaps are usually too narrow, and its spin splittings have had only one test against measurement (Sakano et al., arXiv:1205.3005)."}, "notes": ["The bands, and so the gap, were made self-consistent with spin–orbit coupling, with no atom moved.", "The crystal has an inversion, which with time reversal keeps every level twofold, so no band's spins are split.", "The remaining notes are on the crystal's structure and ground state.", "The gap of a halide in r²SCAN+rVV10 is typically 25 to 35% too narrow, by our tests."], "caution": "Some of these results are doubtful; see the notes after them.", "values": {"r²SCAN_gap_without_the_coupling_eV": 3.19, "r²SCAN_gap_with_the_coupling_eV": 3.17, "valence_top_at": "Γ", "conduction_bottom_at": "Γ", "valence_spin_splitting_meV": 0, "valence_spin_splitting_coefficient_α_eV_Å": 0, "conduction_spin_splitting_meV": 0, "conduction_spin_splitting_coefficient_α_eV_Å": 0}, "structure": {"cell": {"a": 6.876, "c": 10.22}, "sites": [["K", "4d", 0, 0.5, 0.25], ["Sn", "2a", 0, 0, 0], ["Cl", "4e", 0, 0, 0.24], ["Cl", "8h", 0.2028, 0.2907, 0]], "relaxed_in": "r²SCAN+rVV10", "starting_structure": "a measured one from the Crystallography Open Database"}, "ground_state": {"method": "r²SCAN+rVV10", "program": "dft", "energy_above_hull_meV_per_atom": 0, "magnetic_order": "none"}, "notes_on_the_results": {"notes": ["Without the coupling, the valence edge at Γ has three levels within 21 meV. With it, the second pair of levels there lies 13 meV lower than the first, and the third 73 meV lower. The closest fit to one threefold level has a split-off energy of 64 meV. That doesn't count as a value, since without the coupling another level lies only 145 meV beyond them, and may be among those pairs.", "Without the coupling, the conduction edge isn't a threefold level that lies clear of the other bands, so it gets no split-off energy."]}, "run_times": {"this_property": ["r²SCAN single point, 2 runs (18 atoms): 13 s (36 k-points) and 15 s (96 k-points) on 4 vCPUs (AMD EPYC).", "r²SCAN single point with band energies (18 atoms, 36 k-points, bands at 33 k-points): 8 s on 16 vCPUs (AMD EPYC).", "r²SCAN single point with band energies (18 atoms, 36 k-points, bands at 3 k-points): 12 s on 4 vCPUs (AMD EPYC).", "r²SCAN+SOC single point with band energies (18 atoms, 36 k-points, with a search for the band edges over many further k-points): 21 s on 16 vCPUs (AMD EPYC).", "Together these used 10 vCPU-minutes."]}}